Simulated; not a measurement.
{"formula": "CsRb2AgF5", "space_group": "Immm", "property": "relaxed structure and formation energy", "method": {"name": "r²SCAN", "program": "dft", "known_error": "On oxides and halides in our tests, it missed measured formation enthalpies by 0.07 eV per atom and volumes by 1% on average. Its competing phases and elements may have used any of our builds. Put on one zero, their energies agreed within 0.13 meV per atom in nine of ten, but about one magnetic run in fifty ended in another state."}, "notes": ["A learned potential took the relaxation's first steps, and DFT finished it. No distortion of lower symmetry was looked for, except any that an order of spins or orbitals brings, so the crystal may be unstable against one.", "The hull is built from a list of measured and predicted phases of these elements, in the same method. Most of those were relaxed by a learned potential and then loosely by DFT, which in a few left the potential's cell as it was.", "In our tests the cohesive energies of 22 transition metals missed by 0.4 eV per atom on average, and a compound carries its elements' errors in proportion.", "The states at the Fermi level are averaged over about 0.1 eV.", "A label such as F1 counts that element's sites, in the structure's order.", "The formation energy is relative to bcc Cs, bcc Rb, fcc Ag and F₂ molecules.", "Our list of phases has no other structure of this formula, so none was compared.", "Without a U, r²SCAN can turn an insulating oxide or halide with moments into a metal.", "r²SCAN can give a metal moments that are too large, or that the real one lacks, and can choose the wrong order."], "caution": "Some of these results are doubtful; see the notes after them.", "values": {"formation_energy_eV_per_atom": -2.404, "energy_above_hull_meV_per_atom": 31, "cohesive_energy_eV_per_atom": 3.45, "band_gap_eV": 0.0, "states_at_fermi_level_per_eV_per_atom": 0.64, "unenhanced_sommerfeld_coefficient_mJ_per_K2_per_mol_of_atoms": 1.5, "density_g_per_cm3": 4.55, "volume_Å3_per_atom": 20.56, "magnetic_order": "ferromagnetic", "kind_of_order_is_decided_in_this_method": false, "net_moment_μB_per_formula_unit": 1.0, "dimensions_of_bonding": 3, "is_polar": false, "nearest_neighbours_Å": {"Ag–F": 2.19, "Rb–F": 2.75, "Cs–F": 3.22}, "neighbours": {"Cs": "10 F (8 at 3.22 and 2 at 3.23 Å)", "Rb": "7 F (2 at 2.75, 1 at 2.76 and 4 at 2.89 Å)", "Ag": "6 F (2 at 2.19 and 4 at 2.23 Å) [AgF₆ octahedron, angles 86 to 94°]", "F1": "2 Ag at 2.19 Å (180° apart), 2 Rb at 2.76 Å and 2 Cs at 3.23 Å", "F2": "1 Ag at 2.23 Å, 3 Rb (1 at 2.75 and 2 at 2.89 Å) and 2 Cs at 3.22 Å"}, "shortest_distances_of_other_pairs_Å": {"Rb–Ag": 3.52, "Cs–Ag": 3.9}, "lowest_mixture_of_other_formulas": [{"formula": "Cs3Ag2F7", "space_group": "Ccce", "share_of_atoms": 0.444, "formation_energy_eV_per_atom": -2.225, "structure_is_by_analogy": true}, {"formula": "RbF", "space_group": "Fm-3m", "share_of_atoms": 0.37, "formation_energy_eV_per_atom": -2.87, "structure_is_from": "the Materials Project"}, {"formula": "RbAgF3", "space_group": "I4/mcm", "share_of_atoms": 0.185, "formation_energy_eV_per_atom": -2.067, "structure_is_from": "the Materials Project"}], "energy_above_that_mixture_meV_per_atom": 31}, "structure": {"cell": {"a": 4.377, "b": 6.462, "c": 13.082}, "sites": [["Cs", "2a", 0, 0, 0], ["Rb", "4j", 0.5, 0, 0.2892], ["Ag", "2c", 0.5, 0.5, 0], ["F", "2d", 0.5, 0, 0.5], ["F", "8l", 0, 0.2348, 0.3752]], "relaxed_in": "r²SCAN", "before_relaxation": {"source": "a calculated one from the Alexandria database", "space_group": "Immm", "cell": {"a": 4.365, "b": 6.661, "c": 13.375}, "sites": [["Cs", "2a", 0, 0, 0], ["Rb", "4j", 0.5, 0, 0.2877], ["Ag", "2c", 0.5, 0.5, 0], ["F", "2d", 0.5, 0, 0.5], ["F", "8l", 0, 0.2355, 0.3741]]}}, "notes_on_the_results": {"notes": ["Through its 6 F, Ag shares corners with 2 Ag (Ag–F–Ag 180°). That count leaves out Cs and Rb.", "The magnetic order is undecided, since the lowest states are too close to rank with confidence."]}, "run_times": {"relaxation_and_ground_state": ["The learned potential PET-MAD, first guess at the structure, which DFT may not use (9 atoms): 13 s on 4 vCPUs (AMD EPYC).", "r²SCAN single point, 7 runs (9 atoms): from 11 s (48 k-points, spin-polarised) to 37 s (560 k-points) on 4 vCPUs (Intel Xeon), summing to 2.4 min.", "r²SCAN single point, 9 runs (spin-polarised): from 12 s (9 atoms, 560 k-points) to 1.7 min (36 atoms, 140 k-points) on 16 vCPUs, summing to 4.5 min.", "r²SCAN relaxation, 6 runs: from 12 s (9 atoms, 192 k-points, 6 steps) to 2.6 min (36 atoms, 60 k-points, spin-polarised, 8 steps) on 16 vCPUs (Intel Xeon), summing to 5.2 min.", "r²SCAN single point with band energies, 2 runs (9 atoms, 560 k-points, spin-polarised): 14 s (bands at 21 k-points) and 25 s (bands at 193 k-points) on 16 vCPUs (Intel Xeon).", "Together these used 2.9 vCPU-hours."]}}